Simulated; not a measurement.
{"material": "NiAs₂ on AlGaN₂(10-10)", "family": "contacts to nitride semiconductors", "design": {"semiconductor": "AlGaN2", "face": "(10-10)", "contact": "NiAs2"}, "name": "NiAs₂ on AlGaN₂(10-10)", "semiconductor": "AlGaN2", "semiconductor_face": "(10-10)", "contact": "NiAs2", "contact_structure": "relaxed from COD 9012572", "contact_space_group": "Pnnm", "spin": "none, so any magnetic order is left out", "terminating_element": null, "segregated_element": null, "method": "Periodic cells of alternating semiconductor and contact, each with two interfaces and its own orientation of the contact, which takes the strain. The learned potential PET-MAD chose each cell's endings and arrangement. Our DFT code then relaxed all but the semiconductor's middle in r²SCAN (PAW, 480 eV). A barrier joins r²SCAN's Fermi level to the bulk's HSE06 band edges through the electrostatic potential in that middle, with spin–orbit coupling in the valence edge. It is the named face's, and the interface energy is the mean of that face's and the opposite one's. The interface energy is against the bulk semiconductor and the strained contact, whose strain energy is the learned potential's, at the chemical potentials given, which are in the middle of any range that is left free, and against the pure element for any added atoms. That with no reservoir has each cell at the potentials that favour it least, of those that the two crystals allow with the difference between the two mixed elements held as given. A relaxation has settled once its forces are under 0.12 eV/Å and the next step promises under 0.03 eV, or once they are under 0.35 eV/Å and two steps have gained under 0.03 eV.", "check_against_measurements": {"summary": "This method failed its comparison with measurements on such contacts. Against published electron barriers of 13 contacts on GaN and AlN, it was 1.16 eV off (root mean square), though studies of n-type and p-type layers differ by more than that among themselves. Within one study, the difference between two contacts was 1.00 eV off, which is worse than the 0.42 eV of predicting none. AlGaN₂, BN, most compounds and interface energies are unchecked. That comparison came before the search was made to favour stoichiometric faces, and a rerun of most of its cases was still worse than predicting none. The calculated gaps of GaN and AlN are 3.15 and 5.61 eV, against a measured 3.43 (Liu et al., MRS Proceedings) and 6.02 (Physical Review B 82, 075208, 2010). So these values are this method's, and aren't known to be a real contact's.", "properties": {}}, "notes": ["with one cell, the barrier is that of the arrangement found, and another search could give a different one", "this face is nonpolar, but the ordered crystal's two sides differ, so the barrier is one side's, and is rough, as the potential's slope in the semiconductor's middle is followed in a straight line to the face", "arsenic's chemical potential is against its layers as r²SCAN relaxed them, which lie much further apart than in grey arsenic", "every interface is clean and at 0 K; the search lets the outer 3 to 4 Å of each crystal mix, which for a reactive metal can take up most or all of the contact, as that may be only 11 Å thick", "the search is short and can miss the lowest arrangement, and the barriers have no image lowering or band bending", "the k-mesh is shifted to leave out the zone's centre, so states at a band's very edge aren't sampled; a negative barrier means that the Fermi level lies in the band, and its size is rough", "VASP supplied the band edges' small steps from the k-mesh to the true extrema, and the spin–orbit shift", "the two mixed elements' chemical potentials differ as the energies of formation of AlN and GaN do, or as nearly as the contact allows", "in choosing the cells, any more or less N than a stoichiometric face has was priced at whichever end of the semiconductor's range of chemical potentials favours it least", "AlGaN₂ is an ordered crystal, which stands for the alloy with equal parts"], "electron_barrier_eV": 1.47, "hole_barrier_eV": 2.71, "hse06_band_gap_eV": 4.18, "interface_energy_J_per_m2": 2.19, "interface_energy_with_no_reservoir_J_per_m2": 2.34, "values_are": "means over the cells", "cells_without_a_result": 0, "barrier_standard_error_eV": 0.27, "barrier_standard_error_is": "from the 0.27 eV by which such a contact's cells usually scatter", "chemical_potentials_against_the_elements_eV": {"Al": -2.6, "Ga": -0.65, "N": -0.65, "Ni": -0.42, "As": -0.21}, "cells": [{"contact_face": "(100)", "contact_strains_percent": [5.5, -1.3], "area_angstrom2": 64.1, "formula": "Al36As36Ga36N72Ni15", "electron_barrier_eV": 1.47, "hole_barrier_eV": 2.71, "interface_energy_J_per_m2": 2.19, "rough_electron_barrier_at_the_opposite_face_eV": 1.46, "k_mesh": [4, 4, 1], "largest_force_eV_per_angstrom": 0.031, "relaxation_settled": true, "thickest_mixed_layer_angstrom": 0.0, "contact_atoms": 51, "contact_atoms_over_3.6_angstrom_from_the_semiconductors": 36, "structure_from_the_learned_potential": {"lattice_angstrom": [[3.145, 5.098, 0.0], [-9.436, 5.098, 0.0], [4.356, -1.805, 38.5]], "species": ["As", "As", "As", "As", "As", "As", "Ni", "Ni", "Ni", "As", "As", "As", "As", "As", "As", "N", "N", "N", "Al", "N", "Al", "Al", "Al", "Ga", "Ga", "Ga", "N", "N", "N", "N", "Ga", "N", "N", "N", "N", "Al", "Al", "Al", "Al", "N", "N", "N", "Ga", "N", "Ga", "Ga", "Ga", "Al", "N", "Al", "N", "Al", "N", "Al", "N", "Ga", "N", "Ga", "N", "Ga", "N", "Ga", "N", "Al", "N", "Al", "N", "Al", "N", "Al", "N", "Ga", "N", "Ga", "N", "Ga", "N", "Ga", "N", "Al", "N", "Al", "N", "Al", "N", "Al", "N", "Ga", "N", "Ga", "N", "Ga", "N", "Ga", "N", "Al", "N", "Al", "N", "Al", "N", "Al", "N", "Ga", "N", "Ga", "N", "Ga", "N", "Ga", "N", "Al", "N", "Al", "N", "Al", "N", "Al", "N", "Ga", "N", "Ga", "N", "Ga", "N", "Ga", "N", "Al", "Al", "Al", "Al", "N", "N", "N", "N", "N", "Ga", "N", "N", "Ga", "N", "Ga", "Ga", "Al", "Al", "Al", "N", "Al", "N", "N", "N", "N", "N", "N", "N", "Ga", "Ga", "Ga", "Ga", "As", "As", "As", "As", "As", "As", "Ni", "Ni", "Ni", "As", "As", "As", "As", "As", "As", "Ni", "Ni", "Ni", "As", "As", "As", "As", "As", "As", "Ni", "Ni", "Ni", "As", "As", "As", "As", "As", "As", "Ni", "Ni", "Ni"], "cartesian_positions_angstrom": [[-5.667, 4.457, -16.116], [-8.815, 6.264, -16.04], [-2.54, 2.916, -16.018], [-2.554, 6.251, -15.601], [0.65, 4.702, -15.557], [-5.677, 7.904, -15.52], [-7.542, 4.659, -14.709], [-4.502, 3.021, -14.625], [-1.388, 1.508, -14.61], [-3.796, 5.164, -13.761], [-6.094, 6.149, -13.651], [0.195, 0.39, -13.416], [0.248, 2.865, -13.393], [-3.324, 8.077, -13.326], [-3.189, 1.876, -13.074], [-0.018, 3.264, -11.476], [-3.134, 8.443, -11.423], [-3.122, 3.073, -11.442], [-3.167, 4.979, -11.338], [-6.283, 8.282, -11.254], [-6.285, 5.241, -11.254], [-0.022, 5.154, -11.293], [-6.284, 10.073, -11.091], [-7.852, 7.666, -10.472], [-4.714, 7.666, -10.47], [-1.541, 2.52, -10.476], [-4.665, 5.686, -10.441], [1.557, 5.676, -10.397], [-7.863, 5.715, -10.376], [-1.636, 5.65, -10.461], [-1.608, 7.621, -10.493], [-1.567, 3.204, -8.675], [1.542, 3.207, -8.632], [-4.719, 3.204, -8.687], [-4.687, 8.307, -8.633], [-7.847, 5.101, -8.561], [-4.705, 5.104, -8.602], [1.554, 5.088, -8.564], [-1.587, 5.093, -8.603], [-0.02, 5.683, -7.72], [-6.272, 5.686, -7.713], [-0.006, 0.572, -7.706], [-6.287, 7.654, -7.734], [-3.142, 5.673, -7.713], [-3.148, 2.546, -7.737], [-0.007, 2.537, -7.709], [-3.136, 7.64, -7.713], [-3.145, 5.103, -5.886], [-3.146, 3.208, -5.927], [-0.004, 5.107, -5.886], [-0.005, 3.214, -5.91], [-6.286, 5.109, -5.886], [-3.14, 8.311, -5.912], [-0.0, 0.002, -5.88], [-6.291, 8.306, -5.917], [-4.718, 2.55, -4.994], [-1.573, 5.681, -4.994], [-1.573, 2.55, -4.994], [1.573, 5.681, -4.994], [-4.718, 7.647, -4.994], [-4.718, 5.681, -4.994], [1.573, 2.55, -4.994], [-7.864, 5.681, -4.994], [-1.573, 5.109, -3.178], [-1.573, 3.217, -3.178], [1.573, 5.109, -3.178], [1.573, 3.217, -3.178], [-4.718, 5.109, -3.178], [-4.718, 3.217, -3.178], [-7.864, 5.109, -3.178], [-4.718, 8.314, -3.178], [-3.145, 2.55, -2.27], [0.0, 5.681, -2.27], [0.0, 2.55, -2.27], [0.0, 0.584, -2.27], [-3.145, 7.647, -2.27], [-3.145, 5.681, -2.27], [-6.291, 7.647, -2.27], [-6.291, 5.681, -2.27], [0.0, 5.109, -0.454], [0.0, 3.217, -0.454], [0.0, 0.012, -0.454], [-6.291, 8.314, -0.454], [-3.145, 5.109, -0.454], [-3.145, 3.217, -0.454], [-6.291, 5.109, -0.454], [-3.145, 8.314, -0.454], [-1.573, 2.55, 0.454], [1.573, 5.681, 0.454], [1.573, 2.55, 0.454], [-7.864, 5.681, 0.454], [-4.718, 2.55, 0.454], [-1.573, 5.681, 0.454], [-4.718, 7.647, 0.454], [-4.718, 5.681, 0.454], [1.573, 5.109, 2.27], [1.573, 3.217, 2.27], [-7.864, 5.109, 2.27], [-4.718, 8.314, 2.27], [-1.573, 5.109, 2.27], [-1.573, 3.217, 2.27], [-4.718, 5.109, 2.27], [-4.718, 3.217, 2.27], [0.0, 2.55, 3.178], [0.0, 0.584, 3.178], [-6.291, 7.647, 3.178], [-6.291, 5.681, 3.178], [-3.145, 2.55, 3.178], [0.0, 5.681, 3.178], [-3.145, 7.647, 3.178], [-3.145, 5.681, 3.178], [0.0, 0.012, 4.994], [-6.291, 8.314, 4.994], [-6.291, 5.109, 4.994], [-3.145, 8.314, 4.994], [0.0, 5.109, 4.994], [0.0, 3.217, 4.994], [-3.145, 5.109, 4.994], [-3.145, 3.217, 4.994], [1.571, 2.555, 5.898], [-7.866, 5.688, 5.906], [-4.72, 7.648, 5.888], [-4.718, 5.685, 5.906], [-1.57, 2.552, 5.894], [1.573, 5.685, 5.907], [-4.716, 2.552, 5.89], [-1.573, 5.686, 5.902], [-1.569, 5.106, 7.694], [1.576, 5.109, 7.703], [-7.868, 5.11, 7.701], [-4.718, 5.106, 7.704], [-4.71, 3.214, 7.727], [-1.563, 3.214, 7.735], [-4.728, 8.314, 7.721], [1.562, 3.218, 7.746], [0.002, 5.683, 8.608], [-3.136, 2.55, 8.619], [-0.003, 0.589, 8.631], [-3.138, 5.678, 8.615], [-3.147, 7.64, 8.588], [-6.296, 5.684, 8.614], [-0.003, 2.546, 8.648], [-6.297, 7.644, 8.617], [-0.006, 5.112, 10.384], [-3.121, 5.096, 10.401], [-6.281, 10.22, 10.424], [-3.124, 3.22, 10.469], [-6.328, 5.086, 10.394], [-3.167, 8.305, 10.414], [-0.026, 3.229, 10.531], [-6.283, 8.334, 10.464], [1.559, 5.716, 11.289], [-4.743, 5.655, 11.243], [-1.551, 5.732, 11.259], [-7.874, 5.71, 11.268], [-1.596, 2.566, 11.443], [-4.738, 2.634, 11.352], [-4.73, 7.639, 11.33], [1.597, 2.71, 11.451], [1.473, 4.897, 13.09], [-4.434, 5.04, 13.067], [-1.117, 5.711, 13.195], [-7.759, 6.076, 13.169], [-4.003, 7.802, 13.638], [-2.372, 2.847, 14.092], [-4.729, 2.836, 13.718], [-0.236, 1.122, 14.487], [-6.363, 4.736, 14.478], [-5.213, 6.586, 15.473], [0.98, 3.011, 15.476], [-1.958, 4.878, 15.511], [-5.371, 3.116, 15.977], [-1.958, 1.242, 16.002], [-8.391, 4.779, 15.856], [-3.331, 6.325, 16.887], [-6.431, 8.03, 16.836], [-0.118, 4.592, 16.873], [-4.444, 4.45, 17.809], [-7.627, 6.163, 17.758], [-1.321, 2.775, 17.813], [-1.339, 6.141, 18.266], [-4.486, 7.864, 18.274], [1.864, 4.426, 18.247], [-3.311, 2.92, 19.192], [-6.435, 4.634, 19.195], [-0.133, 1.21, 19.175], [-2.148, 4.802, 20.169], [-5.269, 6.502, 20.184], [1.029, 3.08, 20.131], [-5.294, 3.093, 20.596], [-8.374, 4.802, 20.613], [-2.148, 1.342, 20.515], [-3.295, 6.354, 21.61], [-6.43, 8.033, 21.565], [-0.166, 4.6, 21.502]]}, "structure_relaxed_in_r2scan": {"lattice_angstrom": [[3.145, 5.098, 0.0], [-9.436, 5.098, 0.0], [4.379, -1.893, 38.562]], "species": ["As", "As", "As", "As", "As", "As", "Ni", "Ni", "Ni", "As", "As", "As", "As", "As", "As", "N", "N", "N", "Al", "N", "Al", "Al", "Al", "Ga", "Ga", "Ga", "N", "N", "N", "N", "Ga", "N", "N", "N", "N", "Al", "Al", "Al", "Al", "N", "N", "N", "Ga", "N", "Ga", "Ga", "Ga", "Al", "N", "Al", "N", "Al", "N", "Al", "N", "Ga", "N", "Ga", "N", "Ga", "N", "Ga", "N", "Al", "N", "Al", "N", "Al", "N", "Al", "N", "Ga", "N", "Ga", "N", "Ga", "N", "Ga", "N", "Al", "N", "Al", "N", "Al", "N", "Al", "N", "Ga", "N", "Ga", "N", "Ga", "N", "Ga", "N", "Al", "N", "Al", "N", "Al", "N", "Al", "N", "Ga", "N", "Ga", "N", "Ga", "N", "Ga", "N", "Al", "N", "Al", "N", "Al", "N", "Al", "N", "Ga", "N", "Ga", "N", "Ga", "N", "Ga", "N", "Al", "Al", "Al", "Al", "N", "N", "N", "N", "N", "Ga", "N", "N", "Ga", "N", "Ga", "Ga", "Al", "Al", "Al", "N", "Al", "N", "N", "N", "N", "N", "N", "N", "Ga", "Ga", "Ga", "Ga", "As", "As", "As", "As", "As", "As", "Ni", "Ni", "Ni", "As", "As", "As", "As", "As", "As", "Ni", "Ni", "Ni", "As", "As", "As", "As", "As", "As", "Ni", "Ni", "Ni", "As", "As", "As", "As", "As", "As", "Ni", "Ni", "Ni"], "cartesian_positions_angstrom": [[-5.696, 4.5, -16.13], [-8.83, 6.308, -16.071], [-2.575, 2.961, -16.006], [-2.567, 6.298, -15.638], [0.634, 4.749, -15.593], [-5.685, 7.952, -15.61], [-7.563, 4.708, -14.738], [-4.529, 3.074, -14.636], [-1.363, 1.572, -14.658], [-3.828, 5.211, -13.783], [-6.136, 6.212, -13.66], [0.134, 0.344, -13.453], [0.284, 2.817, -13.377], [-3.37, 8.101, -13.334], [-3.173, 1.899, -13.114], [-0.013, 3.278, -11.458], [-3.134, 8.459, -11.394], [-3.123, 3.103, -11.428], [-3.175, 5.006, -11.359], [-6.279, 8.301, -11.179], [-6.284, 5.256, -11.273], [-0.018, 5.176, -11.324], [-6.284, 10.091, -11.119], [-7.859, 7.673, -10.466], [-4.7, 7.678, -10.461], [-1.543, 2.539, -10.487], [-4.664, 5.701, -10.42], [1.555, 5.694, -10.392], [-7.864, 5.724, -10.369], [-1.634, 5.669, -10.461], [-1.602, 7.642, -10.51], [-1.567, 3.213, -8.662], [1.538, 3.214, -8.607], [-4.716, 3.207, -8.674], [-4.681, 8.313, -8.604], [-7.849, 5.107, -8.578], [-4.706, 5.11, -8.614], [1.555, 5.098, -8.584], [-1.588, 5.105, -8.625], [-0.02, 5.69, -7.716], [-6.273, 5.691, -7.705], [-0.008, 0.579, -7.7], [-6.287, 7.659, -7.739], [-3.14, 5.678, -7.706], [-3.146, 2.551, -7.745], [-0.011, 2.542, -7.71], [-3.129, 7.643, -7.713], [-3.144, 5.104, -5.896], [-3.145, 3.208, -5.918], [-0.005, 5.11, -5.898], [-0.006, 3.215, -5.896], [-6.286, 5.11, -5.896], [-3.138, 8.312, -5.897], [-0.001, 0.003, -5.891], [-6.291, 8.306, -5.904], [-4.718, 2.55, -4.994], [-1.573, 5.681, -4.994], [-1.573, 2.55, -4.994], [1.573, 5.681, -4.994], [-4.718, 7.647, -4.994], [-4.718, 5.681, -4.994], [1.573, 2.55, -4.994], [-7.864, 5.681, -4.994], [-1.573, 5.109, -3.178], [-1.573, 3.217, -3.178], [1.573, 5.109, -3.178], [1.573, 3.217, -3.178], [-4.718, 5.109, -3.178], [-4.718, 3.217, -3.178], [-7.864, 5.109, -3.178], [-4.718, 8.314, -3.178], [-3.145, 2.55, -2.27], [0.0, 5.681, -2.27], [0.0, 2.55, -2.27], [0.0, 0.584, -2.27], [-3.145, 7.647, -2.27], [-3.145, 5.681, -2.27], [-6.291, 7.647, -2.27], [-6.291, 5.681, -2.27], [0.0, 5.109, -0.454], [0.0, 3.217, -0.454], [0.0, 0.012, -0.454], [-6.291, 8.314, -0.454], [-3.145, 5.109, -0.454], [-3.145, 3.217, -0.454], [-6.291, 5.109, -0.454], [-3.145, 8.314, -0.454], [-1.573, 2.55, 0.454], [1.573, 5.681, 0.454], [1.573, 2.55, 0.454], [-7.864, 5.681, 0.454], [-4.718, 2.55, 0.454], [-1.573, 5.681, 0.454], [-4.718, 7.647, 0.454], [-4.718, 5.681, 0.454], [1.573, 5.109, 2.27], [1.573, 3.217, 2.27], [-7.864, 5.109, 2.27], [-4.718, 8.314, 2.27], [-1.573, 5.109, 2.27], [-1.573, 3.217, 2.27], [-4.718, 5.109, 2.27], [-4.718, 3.217, 2.27], [0.0, 2.55, 3.178], [0.0, 0.584, 3.178], [-6.291, 7.647, 3.178], [-6.291, 5.681, 3.178], [-3.145, 2.55, 3.178], [0.0, 5.681, 3.178], [-3.145, 7.647, 3.178], [-3.145, 5.681, 3.178], [0.0, 0.012, 4.994], [-6.291, 8.314, 4.994], [-6.291, 5.109, 4.994], [-3.145, 8.314, 4.994], [0.0, 5.109, 4.994], [0.0, 3.217, 4.994], [-3.145, 5.109, 4.994], [-3.145, 3.217, 4.994], [1.571, 2.555, 5.912], [-7.865, 5.691, 5.897], [-4.721, 7.651, 5.901], [-4.72, 5.688, 5.89], [-1.57, 2.553, 5.907], [1.576, 5.687, 5.892], [-4.716, 2.553, 5.902], [-1.572, 5.689, 5.887], [-1.57, 5.116, 7.694], [1.581, 5.115, 7.703], [-7.87, 5.122, 7.711], [-4.726, 5.115, 7.7], [-4.71, 3.22, 7.723], [-1.565, 3.222, 7.728], [-4.73, 8.323, 7.716], [1.563, 3.22, 7.742], [0.01, 5.695, 8.575], [-3.135, 2.556, 8.64], [-0.005, 0.6, 8.62], [-3.151, 5.696, 8.574], [-3.15, 7.654, 8.607], [-6.294, 5.701, 8.603], [-0.008, 2.557, 8.671], [-6.297, 7.659, 8.644], [-0.002, 5.13, 10.374], [-3.122, 5.118, 10.373], [-6.285, 10.24, 10.442], [-3.117, 3.245, 10.467], [-6.328, 5.11, 10.408], [-3.177, 8.332, 10.41], [-0.03, 3.244, 10.513], [-6.281, 8.349, 10.47], [1.556, 5.731, 11.284], [-4.729, 5.663, 11.244], [-1.556, 5.788, 11.138], [-7.872, 5.761, 11.242], [-1.598, 2.576, 11.477], [-4.741, 2.635, 11.353], [-4.724, 7.652, 11.354], [1.59, 2.72, 11.473], [1.379, 4.816, 13.096], [-4.38, 4.996, 13.077], [-1.296, 5.578, 13.158], [-7.752, 6.072, 13.212], [-4.031, 7.798, 13.665], [-2.489, 2.799, 14.214], [-4.79, 2.773, 13.718], [-0.216, 0.996, 14.525], [-6.346, 4.697, 14.524], [-5.173, 6.565, 15.52], [0.997, 2.946, 15.477], [-1.952, 4.859, 15.579], [-5.371, 3.09, 16.022], [-1.964, 1.183, 16.011], [-8.349, 4.734, 15.912], [-3.311, 6.29, 16.953], [-6.425, 7.988, 16.887], [-0.108, 4.491, 16.939], [-4.439, 4.414, 17.865], [-7.613, 6.115, 17.813], [-1.315, 2.68, 17.846], [-1.333, 6.069, 18.296], [-4.493, 7.823, 18.325], [1.858, 4.36, 18.298], [-3.299, 2.861, 19.229], [-6.442, 4.596, 19.248], [-0.122, 1.136, 19.218], [-2.14, 4.747, 20.215], [-5.258, 6.47, 20.239], [1.063, 3.015, 20.193], [-5.269, 3.055, 20.627], [-8.359, 4.758, 20.686], [-2.127, 1.285, 20.551], [-3.285, 6.31, 21.639], [-6.435, 7.979, 21.609], [-0.152, 4.545, 21.528]]}}], "notes_on_the_results": {"notes": ["the search could add or remove atoms at the chemical potentials given, as if from a reservoir, and the interface energy includes what that gained; had the two crystals been their only source, with pure elements left over or the alloy's proportions shifted, the same cells would give 2.34 J/m², or less if those elements reacted in turn"]}, "run_times": ["structure search with the learned potential PET-MAD (195 atoms): 669 s on 16 vCPUs (Intel Xeon).", "r²SCAN relaxation in our DFT code (195 atoms): 486 s on 16 vCPUs (Intel Xeon).", "r²SCAN single point in our DFT code (195 atoms): 1,551 s on 16 vCPUs (AMD EPYC)."]}